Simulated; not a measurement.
{"formula": "Y3TaB7", "space_group": "Cmcm", "property": "orbital make-up of the electronic states", "method": {"name": "r²SCAN, with Löwdin's projections of the states", "program": "our DFT code", "known_error": "In our tests on 61 crystals, our DFT code and VASP agreed within 0.05 eV on a centre and 1 point on a share nine times in ten, but another choice of orbitals often changes a share by 10 to 60% of itself, and typically moves a centre by 0.1 eV, or by 0.3 for an early metal's d and 0.7 for a metal's p."}, "notes": ["Our DFT code projects the states on free atoms' orbitals, made orthogonal by Löwdin's method, and our own script averages over energy, so counts and shares are approximate.", "A shell's centre is the mean energy of the middle 80% of its filled states, over all its element's atoms, and its marks are the means around their 10% and 90% points. Its count includes its share of the bonds, so a formally empty shell has one too.", "Energies are from the Fermi level, and states are counted down to −17 eV. A shell may have gaps between its marks, so its centre is a mean and needn't be a level. Weight in a distant band can pull a mark far out, and the centre too.", "Densities of states are of both spins, and are converged to about 5%, except beside narrow peaks and in dips. Those at the Fermi level are averaged over about 0.1 eV, so beside a steep edge they take in its tail.", "The rest of the states lies in shells that aren't named, such as most elements' outer s, or in no orbital, as between the atoms. Most metals' empty p shells aren't projected on, so their neighbours' counts and shares take in part of that weight.", "The d shell of Y is wide enough to take in part of the neighbours' states, so its weight in the filled states and at the Fermi level can be too high.", "These states are calculated without spin–orbit coupling, which would split Ta 5d."], "values": {"filled_shells": {"Y 4d": {"electrons_per_atom": 2.0, "centre_eV": -2.68, "lower_mark_eV": -8.1, "upper_mark_eV": -0.4}, "Ta 5d": {"electrons_per_atom": 3.8, "centre_eV": -3.06, "lower_mark_eV": -8.3, "upper_mark_eV": -0.6}, "B 2p": {"electrons_per_atom": 2.5, "centre_eV": -3.33, "lower_mark_eV": -7.7, "upper_mark_eV": -1.0}}, "states_at_the_fermi_level_per_eV_per_atom": 0.3, "mean_states_per_eV_per_atom_in_ranges_from_the_fermi_level": {"−1.5 to 0 eV": 0.43, "−0.3 to 0 eV": 0.3, "0 to 0.3 eV": 0.21, "0 to 1.5 eV": 0.18}, "shares_at_the_fermi_level_percent": {"Y 4d": 47, "B 2p": 31, "Ta 5d": 16, "the rest": 5}, "states_at_the_fermi_level_per_eV_per_atom_of_its_element": {"Y 4d": 0.52, "Ta 5d": 0.51, "B 2p": 0.15}}, "structure": {"cell": {"a": 3.516, "b": 16.065, "c": 9.563}, "sites": [["Y", "4c", 0, 0.2444, 0.25], ["Y", "8f", 0, 0.1075, 0.559], ["Ta", "4c", 0, 0.0529, 0.25], ["B", "4c", 0, 0.4552, 0.25], ["B", "8f", 0, 0.2734, 0.5334], ["B", "8f", 0, 0.3656, 0.6457], ["B", "8f", 0, 0.4804, 0.592]], "relaxed_in": "r²SCAN", "starting_structure": "a calculated one from the Alexandria database"}, "ground_state": {"method": "r²SCAN", "program": "our DFT code", "energy_above_hull_meV_per_atom": 26, "magnetic_order": "none"}, "notes_on_the_results": {"notes": ["Within 1.5 eV of the Fermi level the density of states, per eV and atom and averaged over about 0.1 eV, is highest (0.69) at the lower end of that range. Within 1.5 eV of the Fermi level it is lowest (0.062) at +0.55 eV."]}, "run_times": {"this_property": ["Our DFT code, r²SCAN single point with density of states (22 atoms, 400 k-points, 2,527-point k-mesh for the density of states, spin-polarised): 3.4 min on 16 vCPUs (AMD EPYC)."]}}